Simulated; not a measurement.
{"formula": "MnRhAl2", "space_group": "P4/mmm", "property": "magnetocrystalline anisotropy and orbital moments", "method": {"name": "r²SCAN with spin–orbit coupling, in the projected form, by second variation, summed by tetrahedra", "program": "dft", "known_error": "On 20 ferromagnetic metals in our tests, given their measured structures and orders, it had the measured easy direction for 16 and the anisotropy constant within a factor of two for 10, but another order can reverse its sign. r²SCAN has no unique form for spins that can tilt. On 60 random magnets with small cells, in the DFT code but with smearing, older PAW data and coarser k-meshes, the spin–orbit part in its multicollinear form, which we trust less, differed from the projected form's by a median of 21%, and had the other sign for 6. In the projected form, second variation came within 10% of self-consistent runs for 56 of the 58 of those that had both."}, "notes": ["The anisotropy is for 0 K, and includes the dipolar energy. We haven't tested the orbital moments against measurements.", "The remaining notes are on the crystal's structure and ground state.", "r²SCAN can give a metal moments that are too large, or that the real one lacks, and can choose the wrong order."], "structure": {"cell": {"a": 4.045, "c": 3.309}, "sites": [["Mn", "1a", 0, 0, 0], ["Rh", "1c", 0.5, 0.5, 0], ["Al", "2e", 0, 0.5, 0.5]], "relaxed_in": "r²SCAN", "starting_structure": "a calculated one from the Alexandria database"}, "values": {"anisotropy_constant_MJ_per_m3": 0.051, "anisotropy_energy_meV_per_magnetic_atom": 0.017, "easy_axis": "c", "hard_axis": "a", "direction_is_clear_of_the_k_point_error": false, "orbital_moments_μB": {"spins along c": {"Mn": 0.022}, "spins along b": {"Mn": 0.023}}}, "ground_state": {"method": "r²SCAN", "program": "dft", "energy_above_hull_meV_per_atom": 68, "magnetic_order": "antiferromagnetic"}, "notes_on_the_results": {"notes": ["In the calculated order, spins are parallel out to 3.31 Å, and opposed in half of the Mn–Mn pairs at 4.05 Å and in half at 5.23 Å. The real crystal's pattern can be another.", "Spin–orbit coupling is added to the collinear state by second variation. In r²SCAN the spin moments within atomic spheres are Mn ±3.16; Al ±0.05 and 0.00 μB.", "The easiest direction comes out as c. Spins along b cost 0.0174 meV per magnetic atom more, and along a, the hardest, 0.3254. The barrier between the first two is K = 0.051 MJ/m³, to within about 0.032 from the k-points and how they are summed. K is too near its error, so which direction is easier isn't settled. The order has less symmetry than the crystal, and this is for the domain whose spins are reversed by the shortest step along b and kept by that along a.", "In meV per magnetic atom, the energy along b less that along c is made of −0.060 from spin–orbit coupling in second variation with smearing, +0.000 from removing the smearing and +0.077 from the dipolar fields between the atoms (without a sample's shape). Half the change in each element's spin–orbit energy is Mn +0.007, Rh −0.066, Al +0.006. That splits what two elements cause together equally between them, and would add up to the first part if second order were exact.", "Orbital moments are means over a site's atoms, projected on orthogonalised (Löwdin) atomic orbitals, in second variation, and positive where parallel to the atom's spin.", "The dipolar part is summed over the spin density of the run without spin–orbit coupling. It leaves out each atom's field on itself, taking an atom to be all the points that lie nearest to it. With touching spheres as the atoms, it would be +0.074 meV per magnetic atom, in place of +0.077.", "In its projected form, r²SCAN sees the spin density only along the direction that is being tested, so a tilt of the spins away from that direction has no exchange field.", "The finest k-mesh has 13,365 points. The directions' energies are summed on it by tetrahedra, which have no smearing but converge more slowly with the k-mesh. The density, the spin and orbital moments and the elements' shares have a Gaussian smearing of 0.1 eV. The PAW data and the cutoff, of 528 eV, are the defaults of the DFT code."]}, "run_times": {"this_property": ["r²SCAN single point (8 atoms, 495 k-points, spin-polarised): 42 s on 4 vCPUs (Intel Xeon).", "NumPy and SciPy, dipolar sum over the spin density: 8 s on 4 vCPUs (Intel Xeon).", "r²SCAN single point with force-theorem magnetic anisotropy, continued from the converged state, 2 runs (8 atoms, 495 k-points, spin-polarised): 7.9 min (3,960-point k-mesh for the non-self-consistent bands) and 16 min (13,365-point k-mesh for the non-self-consistent bands) on 4 vCPUs (Intel Xeon).", "Together these used 98 vCPU-minutes."]}}